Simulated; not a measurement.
{"title": "Selective deposition: Ru(tmm)(CO)₃ [tricarbonyl(trimethylenemethane)ruthenium] on a layer of the inhibitor MeSO₃H [methanesulfonic acid] on bare Cu(111)", "layer": {"each_molecule_binds_by": "MeSO₃H → CH₃SO₃* + ½ H₂", "molecules_in_the_full_cell": 8, "molecules_per_nm2": 5.4, "note": "The layer is taken as given here, whether or not it would form and last at a process's temperature."}, "notation": "A star marks what is bound to the surface, and an inhibitor's group is written as its formula in square brackets.", "series": [{"series": "Selective deposition: Ru(tmm)(CO)₃ [tricarbonyl(trimethylenemethane)ruthenium] on a layer of MeSO₃H [methanesulfonic acid] on each surface", "what_changes": "the surface"}, {"series": "Selective deposition: each precursor on a layer of MeSO₃H [methanesulfonic acid] on bare Cu(111)", "what_changes": "the precursor"}, {"series": "Selective deposition: Ru(tmm)(CO)₃ [tricarbonyl(trimethylenemethane)ruthenium] on a layer of each inhibitor on bare Cu(111)", "what_changes": "the inhibitor"}], "method": {"slab": "The slab was cut from the bulk crystal, with 4 atomic layers. The lowest 2 are held at the bulk's places. Its pattern was then repeated in a wider cell. Learned potentials proposed the layer's packing. For this record DFT relaxed all but the 54 held atoms of the slab's 172 (Cu₁₀₈C₈H₂₄S₈O₂₄), in a periodic cell of 13.08 by 13.08 Å at 120° (1.48 nm²) that is 30 Å high. Those atoms and that height are the full layer's.", "dft": "Plane-wave PAW DFT, with a cutoff of 540 eV (around which the plane waves fade out), a 2×2 mesh of k-points shifted from Γ by 0.5 and 0.5 of a step, Gaussian smearing of 0.2 eV and a dipole correction. Each gas is one molecule in a box, at the same cutoff. Structures were converged on r²SCAN+rVV10's own forces, to 0.05 eV/Å, or at worst 0.1, unless a doubt says otherwise, by our optimiser, in which a learned potential only chooses the next point. Each energy is then a single point with a search for lower electronic states, magnetic ones included. The values in optB88-vdW and rev-vdW-DF2 are such single points on r²SCAN+rVV10's structures, and not those methods' own minima or saddles. The values on a finer k-mesh are single points on the same structures.", "search": "The structures were proposed by the potential PET-MAD (PET-MAD-S 1.6, learned from r²SCAN without spin), with D3(BJ) added. For binding, the whole precursor was dropped on the layer from up to 30 starts, and the lowest were briefly annealed with the layer. A reaction's own start counts as bound too, unless the potential's way in to it has a hump that would hinder it. A lower start behind such a hump is noted, or listed as a reaction if it binds by over 1.8 eV. Each search's energies count from the lowest, in DFT, of a few forms of the layer alone, among them any lower one that it had itself made. These reactions were searched, unless a note says otherwise: up to three sorts with the face itself, at the roomiest places that the layer leaves, and the likeliest of a few sorts of attack on the inhibitor. For each, the precursor was lowered into the layer from up to 30 starts, held with its bonds half made, and annealed. The lowest structures were climbed to saddles, or scanned along those bonds. Where the top was low, the precursor was also drawn back out by stages, to look for a higher point on its way in. DFT then converged the best path's top and its products, but didn't follow the path between them. A saddle has a negative curvature in DFT along the reacting bonds, and may have soft unstable motions besides. Where none was reached, the top is a structure that springs held, without the springs' energy, which can lie above or below the true saddle. Where the way in has a top too, the values are for the one whose free energy at 500 K is estimated to be higher, and each rate takes whichever is higher by its own method and temperature. A second learned potential also annealed some of the best structures, and its structure is used where DFT found that clearly lower. A lower pose or path, or another reaction altogether, may exist.", "states": "All of these are r²SCAN+rVV10's, unless a key names another method. An atom's number is its place in the cell, and a bonded neighbour is any atom within about 1.3 times the sum of the covalent radii, which at a saddle can be a mere contact. Energies count from the surface before the step, with any arriving gas far away. The dipole is the whole cell's, and is positive where its positive end is on top. The room above a site is the mean distance to the inhibitors' nearest heavy atom from points 1.5, 3 and 4.5 Å above it, each counted up to 6 Å. Positions are those of the precursor and the atoms that hold it, with the vacuum along +z.", "rates": "Rates are by transition-state theory, from each named method's energies on r²SCAN+rVV10's structures, with a value for each temperature. The spread is the range of the methods' logarithms. rev-vdW-DF2 and optB88-vdW are close kin, so their agreement shows little. Gases are ideal, with their translation, rigid rotation, symmetry number and spin. Estimated vibrations come from a rule of ours, which turns a gas's rigid motions into soft vibrations and is fitted to calculated ones, so their prefactors are only typical ones. On 919 calculated states, most of them outside that fit, it misses the free energy's thermal part by 12% on average (about 13-fold in a rate at 280 °C), and by far more with bulky ligands, so it's shifted to match a like calculated state where there is one. For a bulky precursor that is bonded or reacting on an insulator's layer, that shift instead comes from fits of ours to how tightly its structure is held, made on about 4,000 calculated states. With each face left out in turn, they miss those states' thermal part by 5% on average (about threefold in a rate at 250 °C). They're less sure in the most crowded states, and at a top that is no saddle. On a conductor's layer the same fits are used, and are less sure, since they were made on insulators. They're corrected there by half of their mean miss on the clean face, for that precursor or else for others. Every site is taken to cover 0.2 nm², to match the calculated one, to ignore its neighbours and to trap each molecule that strikes it while it's empty. Desorption follows from that by detailed balance. “At once” marks a constant over kT/h, about 10¹³ s⁻¹, where this theory fails and no spread is given. A reaction's rate is how fast an unreacted site is converted for good, if that were its only reaction. A product can fall back until its by-product leaves, or until a further step uses it up, which is assumed to take a second. Only the time that a site spends unreacted is counted, so a rate can exceed that step's. The rate includes the wait for a molecule, so it can't exceed the collisions, and methods that all reach that limit may still differ on the barrier. Tunnelling, other conformers and a weakly bound molecule's free gliding are left out, so the spread isn't the whole error. These are single steps on an ideal face, and not rates of growth."}, "known_errors": ["This method's transition states missed our check against measurements: r²SCAN+rVV10 put 18 of 19, mostly of small molecules on silicon and metals, lower against the gas than experiments do, and was off by 0.38 eV on average (76% of their mean size, or 3.7 decades in a rate at 250 °C), and rev-vdW-DF2 by 0.30 eV (59%). A second check judged r²SCAN+rVV10's mean errors by pass marks that we fixed beforehand. Its measurements are mostly of small molecules, and its desorptions mostly of weakly bound ones, near 200 K. The 55 free-energy barriers to desorption from metals were 22% off, mostly too high, which passes, but is no better than guessing one value for all (rev-vdW-DF2 was 30% off, mostly too low, and misses). Without Au and Ag r²SCAN+rVV10's error is 32%, which would miss. The 31 on bare oxides and graphite were 18% off, which passes (rev-vdW-DF2 was 29% off, and misses). The 20 prefactors of desorption were 1.5 decades off, mostly too high, which only just passes, but is no better than guessing one value for all. The 16 free-energy barriers to a first reaction on metals were 26% off, mostly too low, which misses (rev-vdW-DF2 was 26% off, mostly too low, and misses). The 14 free-energy barriers to a layer's decomposition on metals were 51% off, mostly too high, which misses, and is no better than guessing one value for all (rev-vdW-DF2 was 50% off, and misses). The worst was four times too high, in a perfect layer that left its fragments no free site, and 3 more layers gave no value. The 10 chances that a precursor reacts at a collision were 4.2 decades off, too high in 8, which misses, and is no better than guessing one value for all (rev-vdW-DF2 was 4.0 decades off, too high in 8, and misses). About half of those references are our estimates from the dose that saturates a face, whereas the calculation is for its best site. The 12 chances that H₂ or CH₄ reacts at a collision with a metal were 1.6 decades off, too high in 12, which passes (rev-vdW-DF2 was 1.0 decades off, too high in 10, and passes). The 43 full layers' densities were 27% off, which misses. On metals the outcome was right for 42 of 43 molecules that react on heating, and 18 of 27 that leave whole, which misses. Another 5 of its slowest cases hadn't ended. No rate was checked for a precursor of Mo, Ru or Hf, on a native oxide, or for any precursor on a layer.", "The layer is one packing in a small periodic cell, on an ideal slab, and a missing molecule repeats in every cell. A real layer has a range of gaps, and boundaries and dirt, and can spread aside to make room. A co-reactant can also change it, as by hydrolysing a silane's remaining ligands. So these numbers don't say whether a real film grows. No barrier in a layer has been checked against a measurement.", "Forty cases on layers were searched again, from another seed and with twice the effort. In r²SCAN+rVV10, 76 bound states moved by 0.06 eV on average (5% of the binding), and three were lower by 0.2 to 0.9 eV. 126 reactions' tops moved by 0.15 eV (13% of their mean distance from the gas's level): 12 were lower by 0.2 to 1.3 eV, and 14 higher by 0.2 to 1.0. So the fastest rate at 250 °C moved over a hundredfold on 17 of 75 faces. Both searches share their potentials and their rules for sites, and can miss the same path.", "Outside the rates, energies are electronic ones, extrapolated to no smearing, with no zero-point, thermal or entropy terms and no spin–orbit coupling. They hold for this slab and coverage, and the slab's size wasn't varied for this case.", "These are calculated steps on ideal slabs, and no forecast of whether or where a film grows, even where the methods agree. A rule that we built on such steps called 22 of 50 published cases of selective deposition rightly (44%), where always saying “no selectivity” gets 25."], "on_the_full_layer": {"the_layer_alone": {"room_above_the_roomiest_site_Å": 2.2, "work_function_eV": 4.08, "dipole_e_Å": 0.7}, "binding": {"value": {"quantity": "adsorption energy of the whole precursor, which is negative where it binds", "eV": {"r²SCAN+rVV10": -0.5, "optB88-vdW": -0.6, "rev-vdW-DF2": -0.42, "r²SCAN+rVV10 on a finer k-mesh": -0.5}, "agreement": "The slab's 3 methods with dispersion agree on the sign, and span 0.18 eV, or 36% of r²SCAN+rVV10's value."}, "held_by": "no bond or hydrogen bond, going by distances", "shortest_distances_Å": {"its H to an inhibitor's O": 2.35}, "height_of_its_Ru_above_the_undisturbed_layer's_highest_heavy_atom_Å": 3.7, "bader_charge_of_the_bound_molecule_e": 0.0, "notes_on_the_results": {"doubts": ["The search met a form of the layer that lies 0.16 eV below the one that it was given, and its energies count from that."]}}, "reactions": [{"sort": "scission of its Ru–CO bond", "equation": "Ru(tmm)(CO)₃ → Ru(tmm)(CO)₂* + CO*"}, {"sort": "scission of its Ru–tmm bond", "equation": "Ru(tmm)(CO)₃ → Ru(CO)₃* + tmm*", "outcome": "Its products didn't keep their bonds as DFT relaxed them."}, {"sort": "an attack at a lone pair of the inhibitor's O", "equation": "[CH₃O₃S]* + Ru(tmm)(CO)₃ → [CH₃O₃S]Ru(tmm)(CO)₂* + CO", "outcome": "DFT converged a saddle. On the way in between the inhibitors, the potential found no hump that lay above both its own top of the reaction and a level 1.1 eV under the gas.", "doubts": ["Some of these results are doubtful; see the notes after them."], "values": [{"quantity": "energy of the saddle, from the layer and the gas apart", "eV": {"r²SCAN+rVV10": 1.48, "optB88-vdW": 1.27, "rev-vdW-DF2": 1.56, "r²SCAN+rVV10 on a finer k-mesh": 1.48}, "agreement": "The slab's 3 methods with dispersion agree on the sign, and span 0.29 eV, or 20% of r²SCAN+rVV10's value."}, {"quantity": "barrier, from the bound precursor to the saddle", "eV": {"r²SCAN+rVV10": 1.98, "optB88-vdW": 1.87, "rev-vdW-DF2": 1.98, "r²SCAN+rVV10 on a finer k-mesh": 1.98}, "agreement": "The slab's 3 methods with dispersion span 0.11 eV, or 6% of r²SCAN+rVV10's value."}, {"quantity": "reaction energy with all the products on the surface, from the layer and the gas apart", "eV": {"r²SCAN+rVV10": 0.95, "optB88-vdW": 0.72, "rev-vdW-DF2": 1.03, "r²SCAN+rVV10 on a finer k-mesh": 0.95}, "agreement": "The slab's 3 methods with dispersion agree on the sign, and span 0.31 eV, or 33% of r²SCAN+rVV10's value."}, {"quantity": "reaction energy with its last product in the gas, from the layer and the gas apart", "eV": {"r²SCAN+rVV10": 1.12, "optB88-vdW": 0.96, "rev-vdW-DF2": 1.2, "r²SCAN+rVV10 on a finer k-mesh": 1.13}, "agreement": "The slab's 3 methods with dispersion agree on the sign, and span 0.24 eV, or 21% of r²SCAN+rVV10's value."}], "states": [{"state": "the reaction's top", "energy_eV": 1.48, "lengths_Å": {"Ru173–O113": 2.94, "Ru173–C184": 2.86}, "height_of_its_Ru_above_the_undisturbed_layer's_highest_heavy_atom_Å": 2.7, "bonded_neighbours_Å": {"O113": "S110 1.46", "Ru173": "C186 1.88, C188 1.89, C175 2.07, C177 2.13, C174 2.25, C176 2.30", "C184": "O185 1.13"}, "bader_charges_e": {"O113": -1.39, "Ru173": 0.87, "C184": 1.15}, "work_function_eV": 4.35, "dipole_e_Å": 0.48}, {"state": "the products on the surface", "energy_eV": 0.95, "lengths_Å": {"Ru173–O113": 2.34, "Ru173–C184": 6.06}, "height_of_its_Ru_above_the_undisturbed_layer's_highest_heavy_atom_Å": 2.2, "bonded_neighbours_Å": {"O113": "S110 1.48, Ru173 2.34", "Ru173": "C188 1.88, C186 1.88, C175 2.07, C177 2.15, C174 2.27, C176 2.28, O113 2.34", "C184": "O185 1.13"}, "bader_charges_e": {"O113": -1.38, "Ru173": 0.91, "C184": 1.22}, "work_function_eV": 4.72, "dipole_e_Å": 0.18}, {"state": "the surface without what leaves", "energy_eV": 1.12, "lengths_Å": {"Ru173–O113": 2.35}, "height_of_its_Ru_above_the_undisturbed_layer's_highest_heavy_atom_Å": 2.2, "bonded_neighbours_Å": {"O113": "S110 1.48, Ru173 2.35", "Ru173": "C188 1.87, C186 1.88, C175 2.07, C177 2.15, C174 2.27, C176 2.27, O113 2.35"}, "bader_charges_e": {"O113": -1.38, "Ru173": 0.91}, "work_function_eV": 4.71, "dipole_e_Å": 0.18}], "positions_Å": {"the reaction's top": "S110 8.69 2.52 15.42; O113 9.39 1.43 16.10; Ru173 9.28 1.27 19.03; C174 7.25 2.26 19.07; C175 8.04 2.42 20.24; C176 9.17 3.27 20.17; C177 8.31 1.17 20.93; H178 6.42 1.56 19.09; H179 7.17 3.08 18.37; H180 9.85 3.32 21.01; H181 9.13 4.15 19.53; H182 8.99 1.18 21.77; H183 7.52 0.43 20.98; C184 11.35 3.11 18.31; O185 12.18 3.55 18.94; C186 8.62 -0.41 18.50; O187 8.12 -1.44 18.38; C188 10.93 0.58 19.61; O189 11.89 0.13 20.07"}, "notes_on_the_results": {"doubts": ["Its saddle wasn't followed down to the reactants and the products.", "The search met a form of the layer that lies 0.16 eV below the one that it was given, and its energies count from that."]}}], "not_searched": ["The clean face's reaction Ru(tmm)(CO)₃ → C₇H₅O₃Ru* + H*, by C–H scission wasn't searched here."], "rates": {"celsius": [150, 250, 350], "gas_pressure_Pa": 10, "log10_collisions_with_a_site_per_second": [4.2, 4.2, 4.1], "the_whole_molecule": {"vibrations": "estimated", "entropy_of_adsorption_J_per_mol_K_at_250_C_and_1_bar": -184, "desorption": {"log10_rate_constant_per_second": {"r²SCAN+rVV10": [12.9, "at once", "at once"], "rev-vdW-DF2": ["at once", "at once", "at once"], "optB88-vdW": [11.8, 12.9, "at once"]}}, "log10_share_of_sites_taken_if_it_did_not_react": {"r²SCAN+rVV10": [-8.7, -9.6, -10.3], "rev-vdW-DF2": [-9.7, -10.5, -11.0], "optB88-vdW": [-7.5, -8.7, -9.5], "spread": [2.2, 1.8, 1.5]}}, "reactions": [{"equation": "Ru(tmm)(CO)₃ → Ru(tmm)(CO)₂* + CO*"}, {"equation": "[CH₃O₃S]* + Ru(tmm)(CO)₃ → [CH₃O₃S]Ru(tmm)(CO)₂* + CO, where the inhibitor's group is in square brackets", "vibrations": "estimated", "over_its_transition_state_from_the_bound_molecule": {"log10_prefactor_per_second_at_250_C": 13.6, "arrhenius_activation_energy_eV_at_250_C": {"r²SCAN+rVV10": 1.92, "rev-vdW-DF2": 1.91, "optB88-vdW": 1.8}, "log10_rate_constant_per_second": {"r²SCAN+rVV10": [-9.2, -4.8, -1.9], "rev-vdW-DF2": [-9.2, -4.8, -1.9], "optB88-vdW": [-7.8, -3.7, -0.9], "spread": [1.4, 1.1, 1.0]}}, "log10_reverse_rate_constant_per_second": {"r²SCAN+rVV10": [6.3, 7.5, 8.3], "rev-vdW-DF2": [6.3, 7.4, 8.3], "optB88-vdW": [6.1, 7.3, 8.1], "spread": [0.2, 0.2, 0.2]}, "desorption_of_its_by_product": "at once", "log10_chance_that_a_colliding_molecule_reacts_before_it_leaves": {"r²SCAN+rVV10": [-22.1, -18.7, -16.3], "rev-vdW-DF2": [-23.1, -19.5, -17.0], "optB88-vdW": [-19.6, -16.6, -14.6], "spread": [3.5, 2.9, 2.4]}, "log10_rate_per_site_per_second_if_it_were_the_only_reaction": {"r²SCAN+rVV10": [-17.9, -14.5, -12.1], "rev-vdW-DF2": [-18.9, -15.3, -12.8], "optB88-vdW": [-15.4, -12.5, -10.4], "spread": [3.5, 2.8, 2.4]}}]}}, "on_the_layer_with_one_molecule_missing": {"the_layer_alone": {"room_above_the_roomiest_site_Å": 2.7, "work_function_eV": 4.27, "dipole_e_Å": 0.55}, "binding": {"value": {"quantity": "adsorption energy of the whole precursor, which is negative where it binds", "eV": {"r²SCAN+rVV10": -0.63, "optB88-vdW": -0.75, "rev-vdW-DF2": -0.44, "r²SCAN+rVV10 on a finer k-mesh": -0.63}, "agreement": "The slab's 3 methods with dispersion agree on the sign, and span 0.31 eV, or 49% of r²SCAN+rVV10's value."}, "held_by": "no bond or hydrogen bond, going by distances", "shortest_distances_Å": {"its O to the face's Cu": 3.04}, "height_of_its_Ru_above_the_undisturbed_layer's_highest_heavy_atom_Å": 1.6, "bader_charge_of_the_bound_molecule_e": 0.0, "notes_on_the_results": {"doubts": ["The search met a form of the layer that lies 0.38 eV below the one that it was given, and its energies count from that."]}}, "reactions": [{"sort": "scission of its Ru–CO bond", "equation": "Ru(tmm)(CO)₃ → Ru(tmm)(CO)₂* + CO*"}, {"sort": "scission of its Ru–tmm bond", "equation": "Ru(tmm)(CO)₃ → Ru(CO)₃* + tmm*", "outcome": "Its products didn't keep their bonds as DFT relaxed them."}, {"sort": "an attack at a lone pair of the inhibitor's O", "equation": "[CH₃O₃S]* + Ru(tmm)(CO)₃ → [CH₃O₃S]Ru(tmm)(CO)₂* + CO", "outcome": "DFT converged a saddle, which in the learned potential leads from the whole precursor to the products. On the way in between the inhibitors, the potential found no hump that lay above both its own top of the reaction and a level 1.1 eV under the gas.", "values": [{"quantity": "energy of the saddle, from the layer and the gas apart", "eV": {"r²SCAN+rVV10": 1.21, "optB88-vdW": 1.02, "rev-vdW-DF2": 1.33, "r²SCAN+rVV10 on a finer k-mesh": 1.21}, "agreement": "The slab's 3 methods with dispersion agree on the sign, and span 0.31 eV, or 26% of r²SCAN+rVV10's value."}, {"quantity": "barrier, from the bound precursor to the saddle", "eV": {"r²SCAN+rVV10": 1.84, "optB88-vdW": 1.77, "rev-vdW-DF2": 1.77, "r²SCAN+rVV10 on a finer k-mesh": 1.84}, "agreement": "The slab's 3 methods with dispersion span 0.07 eV, or 4% of r²SCAN+rVV10's value."}, {"quantity": "reaction energy with all the products on the surface, from the layer and the gas apart", "eV": {"r²SCAN+rVV10": 0.71, "optB88-vdW": 0.51, "rev-vdW-DF2": 0.84, "r²SCAN+rVV10 on a finer k-mesh": 0.71}, "agreement": "The slab's 3 methods with dispersion agree on the sign, and span 0.33 eV, or 46% of r²SCAN+rVV10's value."}, {"quantity": "reaction energy with its last product in the gas, from the layer and the gas apart", "eV": {"r²SCAN+rVV10": 0.97, "optB88-vdW": 0.85, "rev-vdW-DF2": 1.08, "r²SCAN+rVV10 on a finer k-mesh": 0.97}, "agreement": "The slab's 3 methods with dispersion agree on the sign, and span 0.23 eV, or 24% of r²SCAN+rVV10's value."}], "states": [{"state": "the reaction's top", "energy_eV": 1.21, "lengths_Å": {"Ru165–O119": 2.72, "Ru165–C176": 2.81}, "height_of_its_Ru_above_the_undisturbed_layer's_highest_heavy_atom_Å": 2.2, "bonded_neighbours_Å": {"O119": "S118 1.45", "Ru165": "C180 1.88, C178 1.88, C167 2.07, C169 2.13, C166 2.26, C168 2.30", "C176": "O177 1.13"}, "bader_charges_e": {"O119": -1.39, "Ru165": 0.88, "C176": 1.15}, "work_function_eV": 4.57, "dipole_e_Å": 0.31}, {"state": "the products on the surface", "energy_eV": 0.71, "lengths_Å": {"Ru165–O119": 2.28, "Ru165–C176": 6.91}, "height_of_its_Ru_above_the_undisturbed_layer's_highest_heavy_atom_Å": 2.0, "bonded_neighbours_Å": {"O119": "S118 1.46, Ru165 2.28", "Ru165": "C180 1.87, C178 1.88, C167 2.07, C169 2.15, C168 2.26, C166 2.26, O119 2.28", "C176": "O177 1.13"}, "bader_charges_e": {"O119": -1.39, "Ru165": 0.93, "C176": 1.22}, "work_function_eV": 4.8, "dipole_e_Å": 0.12}, {"state": "the surface without what leaves", "energy_eV": 0.97, "lengths_Å": {"Ru165–O119": 2.28}, "height_of_its_Ru_above_the_undisturbed_layer's_highest_heavy_atom_Å": 2.0, "bonded_neighbours_Å": {"O119": "S118 1.46, Ru165 2.28", "Ru165": "C180 1.87, C178 1.88, C167 2.07, C169 2.15, C168 2.26, C166 2.26, O119 2.28"}, "bader_charges_e": {"O119": -1.39, "Ru165": 0.93}, "work_function_eV": 4.78, "dipole_e_Å": 0.14}], "positions_Å": {"the reaction's top": "S118 9.35 -2.60 15.01; O119 8.36 -2.75 16.06; Ru165 8.53 -1.89 18.64; C166 6.37 -2.49 18.90; C167 6.84 -1.45 19.75; C168 7.09 -0.18 19.16; C169 7.87 -1.88 20.66; H170 6.23 -3.48 19.31; H171 5.73 -2.23 18.06; H172 7.55 0.60 19.76; H173 6.48 0.16 18.33; H174 8.35 -1.13 21.28; H175 7.80 -2.86 21.10; C176 8.77 0.24 16.81; O177 9.15 1.30 16.95; C178 9.27 -3.62 18.63; O179 9.72 -4.68 18.74; C180 10.16 -1.03 18.99; O181 11.14 -0.51 19.32"}, "notes_on_the_results": {"doubts": ["The search met a form of the layer that lies 0.38 eV below the one that it was given, and its energies count from that."]}}], "not_searched": ["The clean face's reaction Ru(tmm)(CO)₃ → C₇H₅O₃Ru* + H*, by C–H scission wasn't searched here."], "rates": {"celsius": [150, 250, 350], "gas_pressure_Pa": 10, "log10_collisions_with_a_site_per_second": [4.2, 4.2, 4.1], "the_whole_molecule": {"vibrations": "estimated", "entropy_of_adsorption_J_per_mol_K_at_250_C_and_1_bar": -184, "desorption": {"log10_prefactor_per_second_at_250_C": 17.6, "arrhenius_activation_energy_eV_at_250_C": {"r²SCAN+rVV10": 0.52, "optB88-vdW": 0.64}, "log10_rate_constant_per_second": {"r²SCAN+rVV10": [11.4, 12.6, "at once"], "rev-vdW-DF2": ["at once", "at once", "at once"], "optB88-vdW": [10.0, 11.4, 12.4]}}, "log10_share_of_sites_taken_if_it_did_not_react": {"r²SCAN+rVV10": [-7.2, -8.4, -9.2], "rev-vdW-DF2": [-9.4, -10.2, -10.7], "optB88-vdW": [-5.7, -7.3, -8.3], "spread": [3.7, 2.9, 2.4]}}, "reactions": [{"equation": "Ru(tmm)(CO)₃ → Ru(tmm)(CO)₂* + CO*"}, {"equation": "[CH₃O₃S]* + Ru(tmm)(CO)₃ → [CH₃O₃S]Ru(tmm)(CO)₂* + CO, where the inhibitor's group is in square brackets", "vibrations": "estimated", "over_its_transition_state_from_the_bound_molecule": {"log10_prefactor_per_second_at_250_C": 13.5, "arrhenius_activation_energy_eV_at_250_C": {"r²SCAN+rVV10": 1.78, "rev-vdW-DF2": 1.71, "optB88-vdW": 1.71}, "log10_rate_constant_per_second": {"r²SCAN+rVV10": [-7.7, -3.6, -0.9], "rev-vdW-DF2": [-6.8, -2.9, -0.3], "optB88-vdW": [-6.8, -2.9, -0.3], "spread": [0.9, 0.7, 0.6]}}, "log10_reverse_rate_constant_per_second": {"r²SCAN+rVV10": [6.2, 7.3, 8.1], "rev-vdW-DF2": [6.3, 7.4, 8.2], "optB88-vdW": [6.1, 7.2, 8.0], "spread": [0.2, 0.2, 0.2]}, "desorption_of_its_by_product": {"log10_rate_constant_per_second": {"r²SCAN+rVV10": [12.9, "at once", "at once"], "rev-vdW-DF2": ["at once", "at once", "at once"], "optB88-vdW": [12.0, 12.6, 12.9]}}, "log10_chance_that_a_colliding_molecule_reacts_before_it_leaves": {"r²SCAN+rVV10": [-19.0, -16.2, -14.2], "rev-vdW-DF2": [-20.4, -17.3, -15.2], "optB88-vdW": [-16.8, -14.4, -12.7], "spread": [3.6, 2.9, 2.5]}, "log10_rate_per_site_per_second_if_it_were_the_only_reaction": {"r²SCAN+rVV10": [-14.8, -12.0, -10.1], "rev-vdW-DF2": [-16.2, -13.2, -11.0], "optB88-vdW": [-12.6, -10.2, -8.6], "spread": [3.6, 3.0, 2.4]}}]}}, "run_times": ["annealing of the layer with the learned potential PET-MAD and D3(BJ), 2 runs (164 to 172 atoms): 734 to 1,054 s each on 16 vCPUs (AMD EPYC).", "search for the precursor's poses on the layer with the learned potential PET-MAD and D3(BJ), 2 runs (181 to 189 atoms): 716 to 791 s each on 16 vCPUs (AMD EPYC).", "search for the precursor's reaction in the layer with the learned potential PET-MAD and D3(BJ), 6 runs (181 to 189 atoms): 2,555 to 3,461 s each on 16 vCPUs (AMD EPYC, Intel Xeon).", "r²SCAN+rVV10 relaxation of a molecule in the DFT code, with the learned potential PET-MAD choosing the steps, 2 runs (2 to 17 atoms): 14 to 42 s each on 8 vCPUs (AMD EPYC).", "r²SCAN+rVV10 single point of a molecule in the DFT code, with a search for lower electronic states, 4 runs (2 to 17 atoms): 16 to 130 s each on 8 vCPUs (AMD EPYC, Intel Xeon).", "r²SCAN+rVV10 relaxation, with the learned potential PET-MAD choosing the steps, 20 runs (164 to 189 atoms): 80 to 2,306 s each on 16 vCPUs (AMD EPYC, Intel Xeon).", "anneals by molecular dynamics, and relaxations with a learned potential, and not DFT, 8 runs (181 to 189 atoms): 70 to 218 s each on one shared H100.", "a run of the DFT code that needed more memory, 33 runs (179 to 189 atoms): 443 to 3,803 s each on 16 vCPUs (AMD EPYC, Intel Xeon).", "r²SCAN+rVV10 single point, with a search for lower electronic states, 10 runs (181 to 189 atoms): 861 to 4,768 s each on 32 vCPUs (AMD EPYC, Intel Xeon).", "r²SCAN+rVV10 single point, with a search for lower electronic states, 5 runs (164 to 181 atoms): 1,618 to 6,528 s each on 16 vCPUs (AMD EPYC, Intel Xeon).", "r²SCAN+rVV10 search for a saddle in the DFT code, with the learned potential PET-MAD choosing the steps, 7 runs (181 to 189 atoms): 689 to 5,964 s each on 16 vCPUs (AMD EPYC, Intel Xeon).", "rev-vdW-DF2 single point, with a search for lower electronic states, 2 runs (164 to 172 atoms): 917 to 2,060 s each on 16 vCPUs (Intel Xeon).", "optB88-vdW single point, with a search for lower electronic states, 2 runs (164 to 172 atoms): 2,325 to 2,538 s each on 16 vCPUs (Intel Xeon).", "r²SCAN+rVV10 single point, with a search for lower electronic states, 13 runs (164 to 189 atoms): 1,069 to 3,462 s each on 60 vCPUs (AMD EPYC, Intel Xeon).", "rev-vdW-DF2 single point of a molecule in the DFT code, with a search for lower electronic states, 2 runs (2 to 17 atoms): 12 to 36 s each on 8 vCPUs (AMD EPYC).", "optB88-vdW single point of a molecule in the DFT code, with a search for lower electronic states, 2 runs (2 to 17 atoms): 10 to 38 s each on 8 vCPUs (AMD EPYC).", "rev-vdW-DF2 single point, with a search for lower electronic states, 12 runs (179 to 189 atoms): 420 to 1,832 s each on 32 vCPUs (AMD EPYC, Intel Xeon).", "optB88-vdW single point, with a search for lower electronic states, 12 runs (179 to 189 atoms): 435 to 2,072 s each on 32 vCPUs (AMD EPYC, Intel Xeon).", "a run of the DFT code that needed more memory (189 atoms): 1,783 s on 60 vCPUs (AMD EPYC)."]}